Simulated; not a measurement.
{"formula": "Ni4AuIn", "space_group": "F-43m", "property": "magnetic ordering temperature, exchange couplings and magnons", "method": {"name": "r²SCAN linear response, with a classical Monte Carlo", "program": "The DFT code and UppASD 6.0.2"}, "notes": ["The spins are turned slightly, with all the electrons free to relax, and the energy is mapped on E = −Σ J e·e over pairs of unit vectors, so a positive J favours parallel spins.", "The Curie–Weiss temperature is much rougher than an ordering temperature, and can have the wrong sign where couplings compete.", "A coupling's neighbours are the number of such pairs that an atom of its first site has, on average.", "The values leave out spin–orbit coupling."], "caution": "Some of these results are doubtful; see the notes after them.", "values": {"curie_temperature_K": 155, "mean_field_temperature_K": 224, "curie_weiss_temperature_K": 224, "model_keeps_the_order": true, "magnon_bandwidth_meV": 471, "mean_spins_with_what_they_induce_μB": {"Ni": 0.4}, "chief_couplings": [{"pair": "Ni–Ni", "distance_Å": 2.4, "neighbours": 6, "J_meV": 8.4}, {"pair": "Ni–Ni", "distance_Å": 4.16, "neighbours": 12, "J_meV": 1.2}, {"pair": "Ni–Ni", "distance_Å": 4.81, "neighbours": 12, "J_meV": -0.8}, {"pair": "Ni–Ni", "distance_Å": 6.36, "neighbours": 24, "J_meV": 0.6}, {"pair": "Ni–Ni", "distance_Å": 7.21, "neighbours": 6, "J_meV": -1.4}, {"pair": "Ni–Ni", "distance_Å": 7.21, "neighbours": 12, "J_meV": -0.1}, {"pair": "Ni–Ni", "distance_Å": 8.66, "neighbours": 24, "J_meV": 0.34}, {"pair": "Ni–Ni", "distance_Å": 8.66, "neighbours": 6, "J_meV": -0.08}, {"pair": "Ni–Ni", "distance_Å": 8.66, "neighbours": 6, "J_meV": 0.02}, {"pair": "Ni–Ni", "distance_Å": 9.61, "neighbours": 6, "J_meV": -0.6}, {"pair": "Ni–Ni", "distance_Å": 9.61, "neighbours": 6, "J_meV": 0.0}]}, "structure": {"cell": {"a": 6.797}, "sites": [["Ni", "16e", 0.6252, 0.6252, 0.6252], ["Au", "4a", 0, 0, 0], ["In", "4c", 0.25, 0.25, 0.25]], "relaxed_in": "r²SCAN", "starting_structure": "a calculated one from the Alexandria database"}, "ground_state": {"method": "r²SCAN", "program": "dft", "energy_above_hull_meV_per_atom": 112, "magnetic_order": "ferromagnetic"}, "notes_on_the_results": {"notes": ["In this calculation it is a metal.", "All of one atom's couplings add up to: Ni +57.9 meV. The model fades them out between 12 and 24 Å, and each sum is of the faded ones, though the chief couplings are given whole.", "In the model this order is stable against every small turn, so no spiral, canting or other order lies lower. But the DFT code, with all the couplings that its k-mesh gives and none faded out, warned that the order is unstable. So it is doubtful that the order holds, though the model keeps it.", "Moments this small change their size as they turn, which the model leaves out, so the temperatures may be wrong by a factor of two or more. Couplings that oppose this order cancel 45% of those that favour it. The Monte Carlo's figure is sensitive to errors in that share.", "The magnons are from linear spin-wave theory without anisotropy, and the stiffness D of ħω = Dq² is 287 meV Å². That is an exchange stiffness A of 2.4 pJ/m. But the long waves depend too much on distant couplings for that to be given as a value. The higher magnons would be broadened by the electrons' spin flips. The model holds these small moments at a fixed size, so its magnons may be far off.", "The response is on a k-mesh of 1,000 points, with a smearing of 0.1 eV.", "A metal's distant couplings converge slowly. In our test on 142 metals of up to 16 atoms, by the force theorem, a k-mesh 1.5 times as fine, with the couplings faded out by 36 Å, changed the mean-field temperature by a median 1%. It changed those stiffnesses and magnon speeds that we would give as values by a median 3%, and one in ten by over 14%, and it reversed the order's stability against small turns in 9 of the metals.", "The remaining notes are on the crystal's structure and ground state.", "DFT often gives a metal weak moments that the real one lacks, so this one's may not be real."]}, "run_times": {"this_property": ["r²SCAN single point (6 atoms, 6×6×6 k-mesh, spin-polarised, light settings): 7 s on 4 vCPUs (AMD EPYC).", "r²SCAN single point with exchange couplings (6 atoms, 10×10×10 k-mesh, spin-polarised): 15 min on 4 vCPUs (Intel Xeon).", "UppASD, classical Heisenberg Monte Carlo temperature scan with the model's ground state and spin waves (4 spins and 5,840 couplings per cell, supercells of some thousands of spins): 7.6 min on 4 vCPUs (AMD EPYC).", "Together these used 92 vCPU-minutes."]}}